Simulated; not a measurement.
{"formula": "KWSbO6", "space_group": "Ima2", "property": "band gap", "method": {"name": "HSE06, without phonons or spin–orbit coupling, but for the values that name the coupling", "program": "dft"}, "notes": ["HSE06's band edges were sought on its k-mesh, at points where the ground state's bands lie at or near their edges, and where its own levels pointed to a narrower gap. So a place that symmetry doesn't fix is usually taken from those bands, and is only rough.", "The change that spin–orbit coupling makes to the gap is from HSE06 made self-consistent with it.", "Coordinates of k are in the reciprocal axes of the conventional cell."], "caution": "The crystal's structure or ground state is in some doubt; see the notes after the results.", "structure": {"cell": {"a": 7.19, "b": 10.099, "c": 7.54}, "sites": [["K", "4b", 0.25, 0.156, 0], ["W", "4b", 0.25, 0.7384, 0.1762], ["Sb", "4a", 0, 0, 0.3936], ["O", "4b", 0.25, 0.0778, 0.3867], ["O", "4b", 0.25, 0.6804, 0.3969], ["O", "8c", 0.0645, 0.629, 0.706], ["O", "8c", 0.0631, 0.6286, 0.0805]], "relaxed_in": "r²SCAN", "starting_structure": "a calculated one from the Materials Project"}, "values": {"band_gap_eV": 4.45, "gap_type": "indirect", "valence_top_at": "near k = (0.57, 0, 0)", "conduction_bottom_at": "Γ", "least_direct_gap_eV": 4.67, "least_direct_gap_at": "near k = (0.42, 0, 0)", "band_gap_with_spin_orbit_eV": 4.44, "least_direct_gap_with_spin_orbit_eV": 4.56}, "ground_state": {"method": "r²SCAN", "program": "dft", "energy_above_hull_meV_per_atom": 0, "band_gap_eV": 3.43, "band_gap_with_spin_orbit_eV": 3.42, "magnetic_order": "none"}, "notes_on_the_results": {"notes": ["The remaining notes are on the crystal's structure and ground state.", "The crystal's relaxation moved far from the starting structure."], "on_the_method": {"known_error": "In our tests on 35 oxides of early transition metals to which it gave over 4 eV, HSE06's gap was always wider than the measured one, mostly an edge of absorption, by 1.0 eV on average."}}, "run_times": {"this_property": ["HSE06 single point with band energies, 2 runs (18 atoms): 21 s (16 k-points, bands at 2 k-points) and 30 s (3×3×3 k-mesh, bands at 7 k-points) on 16 vCPUs.", "HSE06+SOC single point with band energies (18 atoms, 16 k-points, bands at 2 k-points): 2.5 min on 16 vCPUs (AMD EPYC).", "Together these used 54 vCPU-minutes."]}}